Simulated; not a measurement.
{"formula": "YNiRh2B", "space_group": "P4/mmm", "property": "Bader charges", "method": {"name": "r²SCAN, with Bader's analysis of the density", "program": "our DFT code", "known_error": "In our tests on over 100 crystals, our DFT code's and VASP's mean charges of an element differed by 0.01 e in the median, and by about 0.3 e at most, in perchlorates, where our DFT code's match a calculation with all the electrons."}, "notes": ["A Bader charge is not an oxidation state: in a salt it's usually smaller, and in an alloy it also counts how the atoms share the space.", "Our own script averages the atoms' charges, and gives any maximum of the density on a bond between two like atoms of a non-metal or metalloid to those atoms.", "Electrons between the atoms, as in an electride, count as an atom's unless the density has a maximum there."], "structure": {"cell": {"a": 4.18, "c": 3.974}, "sites": [["Y", "1a", 0, 0, 0], ["Ni", "1c", 0.5, 0.5, 0], ["Rh", "2e", 0, 0.5, 0.5], ["B", "1d", 0.5, 0.5, 0.5]], "relaxed_in": "r²SCAN", "starting_structure": "a calculated one from the Open Quantum Materials Database"}, "values": {"mean_charges_e": {"Y": 1.74, "Ni": -0.19, "Rh": -0.68, "B": -0.19}, "mean_basin_volumes_Å3": {"Y": 13.3, "Ni": 13.2, "Rh": 17.9, "B": 7.1}}, "ground_state": {"method": "r²SCAN", "program": "our DFT code", "energy_above_hull_meV_per_atom": 0, "magnetic_order": "none"}, "run_times": {"this_property": ["Our DFT code, r²SCAN single point with Bader charges (5 atoms, 1,296 k-points): 19 s on 4 vCPUs (AMD EPYC)."]}}